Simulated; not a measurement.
{"formula": "Mg4FeO5", "space_group": "P-1", "property": "lattice thermal conductivity", "of": {"temperature_K": 600}, "method": {"name": "the phonons' Boltzmann equation with three-phonon, four-phonon and isotope scattering but none by spins, and wave-like tunnelling between branches, on forces from r²SCAN+U", "program": "The DFT code, phono3py 4.13 and FourPhonon 1.3, with our own scripts for the force constants", "known_error": "Our test against measurement left out runs that failed such a check."}, "notes": ["The crystal is taken as perfectly ordered, and any mixing of its elements on one kind of site, as in a solid solution, would usually lower the conductivity, and greatly if their masses differ widely.", "The forces are those of the antiferromagnetic state that was calculated, at 0 K. Heat that the spins carry is left out, and so is their scattering of phonons. That scattering would lower the lattice's part, above all where the spins are disordered. In our test at 300 K, MnF₂, MnO and MnTe, and NiO and Fe₂O₃ with a U, came out at 0.7 to 1.4 times their measured conductivities, but Cr₂O₃ at 3.4 times.", "An element's sites are numbered in the order in which the structure lists them.", "Wavevectors q are in the reciprocal axes of the conventional cell.", "The remaining notes are on the crystal's structure and ground state.", "In our tests on oxides, the gap in r²SCAN with a U missed measured ones by 0.5 eV on average, and was about as often too wide as too narrow.", "r²SCAN+U can choose the wrong magnetic order, or give one to a crystal that really has none.", "With a U, an order of the d orbitals can distort a crystal far more than it really does."], "caution": "Some of these results are doubtful; see the notes after them.", "values": {"conductivity_W_per_m_K": null}, "structure": {"cell": {"a": 2.98, "b": 5.162, "c": 6.727, "alpha": 98, "beta": 102.54, "gamma": 105.88}, "sites": [["Mg", "2i", 0.2003, 0.799, 0.6006], ["Mg", "2i", 0.41, 0.6056, 0.2027], ["Fe", "1a", 0, 0, 0], ["O", "1h", 0.5, 0.5, 0.5], ["O", "2i", 0.1038, 0.8991, 0.3065], ["O", "2i", 0.2764, 0.6898, 0.8965]], "relaxed_in": "r²SCAN+U (U = 2.5 eV on Fe)", "starting_structure": "a calculated one from the Materials Project"}, "ground_state": {"method": "r²SCAN+U", "program": "dft", "energy_above_hull_meV_per_atom": 10, "magnetic_order": "antiferromagnetic"}, "notes_on_the_results": {"notes": ["Those differ slightly, which adds to the error of any difference between the runs, and can by itself fail a check.", "The conductivity isn't settled, since the fitted force constants miss the cubic forces by 26.9%, where the limit is 25%. That is a failure of the fit, which in a magnet or a metal can come of the electrons changing their state as the atoms move.", "The solution itself came to 7.36 W/(m K), as a mean over directions. That and the figures below may be far off, and count as no values. The force constants were fitted to the forces in 70 randomly displaced supercells, with Born charges found by perturbation theory with PBEsol+U, on the crystal as relaxed in that, with a U of 3.5 eV on Fe.", "By direction, the solution came to 9.26 W/(m K) along a, 7.62 along b and 5.60 along c, and its principal values are 5.37, 7.42 and 9.29. The lowest lies 11° from the normal to a and b.", "The heat capacity is 4.06 MJ/(m³ K). In displacements as large as classical thermal motion's, the cubic forces are 19% of the harmonic ones. The strongest bonds set that figure, which says little of a loosely held atom. Over all the modes, most of which carry little heat, the phonons' widths are on average 2.9% of their frequencies. Four-phonon collisions make 13% of the scattering of those that carry the heat.", "Half of the heat is carried by phonons below 137 cm⁻¹, and nine tenths below 393, in a spectrum that reaches 680. Half is carried by free paths of over 8.8 nm, in modes that hold 1.5% of the heat capacity. Half is carried by phonons that are faster than 4.6 km/s, and half by those that live longer than 1.8 ps. These medians follow whichever modes still carry the heat, so more scattering can raise them.", "By frequency, in steps of 50 cm⁻¹ from zero, the shares of the heat are 7, 25, 20, 10, 7, 9, 8, 4, 4 and 3%, with 3% above 500. By branch, counted from the lowest at each wavevector, the first 6 carry 15, 28, 18, 4, 4 and 2%, and the other 24 together 29%.", "These are the 8 modes with the largest shares of the heat on this mesh of 945 wavevectors, each with its number of equivalent wavevectors, its frequency, speed and lifetime, and their joint share: branch 3 at q = (0, 1/9, 0), ×2, 69 cm⁻¹, 8.9 km/s, 11 ps, 2.3%; branch 3 at q = (1/15, 0, −1/7), ×2, 84 cm⁻¹, 8.7 km/s, 9.7 ps, 1.9%; branch 2 at q = (0, 1/9, 0), ×2, 40 cm⁻¹, 5.3 km/s, 22 ps, 1.6%; branch 3 at q = (0, 0, 1/7), ×2, 64 cm⁻¹, 8.7 km/s, 8.3 ps, 1.6%; branch 3 at q = (1/15, 0, 0), ×2, 69 cm⁻¹, 8.5 km/s, 7.4 ps, 1.4%; branch 2 at q = (1/15, −1/9, 0), ×2, 52 cm⁻¹, 5.5 km/s, 17 ps, 1.4%; branch 2 at q = (1/15, 0, 0), ×2, 45 cm⁻¹, 5.5 km/s, 15 ps, 1.2%; branch 2 at q = (−1/15, 1/9, 1/7), ×2, 63 cm⁻¹, 5.3 km/s, 17 ps, 1.1%. The modes nearest Γ also stand for the longer waves that the mesh misses, so their shares, and those of the lowest frequencies, depend on the mesh.", "It would be 17% higher without four-phonon scattering, 1% higher with one isotope of each element, and the same by relaxation times, which treat every collision as resisting the flow. Tunnelling between modes gives 14% of it, or 1.0 W/(m K), which is left out of the shares of the heat above. Our own correction for the longest sound waves, which phono3py's mesh samples poorly, gives 9% of the conductivity. In grains of 100 nm, whose walls scatter every phonon, it is 6.24 W/(m K), or 85% as much. That includes 1.0 W/(m K) of tunnelling, which was calculated again with the walls' scattering added to the modes' widths. Of the heat in those grains, tunnelling aside, half is carried below 167 cm⁻¹ and nine tenths below 414, and the lowest three branches carry 54%. With tunnelling, the conductivity within such a grain is 7.99 W/(m K) along a, 6.40 along b and 4.72 along c. Tunnelling isn't calculated again for the mean values without four-phonon scattering and with one isotope of each element, but is held at 1.0 W/(m K).", "By the fitted force constants, the lowest optical mode at Γ is 182 cm⁻¹, moving the atoms mostly along a, with 71% of its kinetic energy on Fe and 19% on Mg (14% on Mg1); and the lowest mode of the waves that double the cell, at q = (0, 0, 1/2), is 118 cm⁻¹, moving the atoms mostly along a, with 60% of its kinetic energy on Mg (39% on Mg1 and 21% on Mg2) and 40% on O (22% on O2 and 12% on O1). A mode can be low because its atoms are heavy, so these shares needn't show which atom is held most loosely.", "A separate calculation of its harmonic spectrum, by frozen waves, found no imaginary mode at its own wavevectors.", "The remaining notes are on the crystal's structure and ground state.", "The crystal's relaxation began in space group C2/m with 10 atoms in the primitive cell, and didn't keep that symmetry.", "The lowest calculated mixture of competing phases rests on the fitted energy of Fe, with which that metal's compounds are usually off by 0.1 eV for each of its atoms, and seldom by over 0.3. Alloys and other metal-rich compounds of Fe are left out in r²SCAN+U, and one of them might lower the mixture."]}, "run_times": {"this_property": ["Drawing of randomly displaced supercells: 3 s on 4 vCPUs (AMD EPYC).", "r²SCAN+U single point, 71 runs (spin-polarised): from 20 s (60 atoms, 2×2×2 k-mesh) to 5.6 min (100 atoms, 2×2×2 k-mesh) on 16 vCPUs (AMD EPYC), summing to 95 min.", "r²SCAN+U single point, with its SCF unconverged, 2 runs (100 atoms, spin-polarised): 14 min (2×2×2 k-mesh) and 22 min (12 k-points) on 16 vCPUs (AMD EPYC).", "r²SCAN+U single point, 2 runs (100 atoms, spin-polarised): 32 min (12 k-points) and 47 min (2×2×2 k-mesh) on 32 vCPUs.", "r²SCAN+U single point (60 atoms, 2×2×2 k-mesh, spin-polarised): 7.4 min on 16 vCPUs (AMD EPYC).", "PBEsol+U single point, 4 runs (20 atoms, spin-polarised): from 7 s (36 k-points, light settings) to 15 s (60 k-points) on 4 vCPUs (AMD EPYC), summing to 43 s.", "PBEsol+U single point (20 atoms, 210 k-points, spin-polarised): 22 s on 16 vCPUs (AMD EPYC).", "PBEsol+U search for the lowest filling of the orbitals, 2 runs (20 atoms, 18 k-points, spin-polarised, light settings): 7 to 39 s each on 4 vCPUs (AMD EPYC).", "PBEsol+U relaxation (20 atoms, 60 k-points, spin-polarised, 5 steps): 12 s on 16 vCPUs (AMD EPYC).", "PBEsol+U single point with band energies, 2 runs (20 atoms, 210 k-points, spin-polarised): 13 s (bands at 29 k-points) and 34 s (bands at 179 k-points) on 16 vCPUs (AMD EPYC).", "PBEsol+U DFPT permittivity and Born charges with their ground state (20 atoms, 96 k-points, further k-points of its own for the field's response, spin-polarised): 73 s on 16 vCPUs (AMD EPYC).", "phono3py and FourPhonon, phonon Boltzmann transport with three-phonon scattering and randomly sampled four-phonon processes, after a fit of force constants to given forces (10 atoms, 945 three-phonon q-points): 7.0 min on 16 vCPUs (Intel Xeon).", "Together these used 82 vCPU-hours."]}}